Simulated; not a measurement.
{"formula": "C8H14MgN4O8", "space_group": "P2_1/c", "property": "electric field gradients and quadrupole couplings", "method": {"name": "r²SCAN+rVV10", "program": "dft", "known_error": "In our tests on 74 crystals, 83 quadrupole couplings of various elements lay typically 10% from the measured ones, and within 25% four times in five, though small ones can be far off."}, "notes": ["The gradients are for atoms at rest. Vzz is the tensor's principal value of largest size. A coupling is the size of eQVzz/h, for the isotope's tabulated quadrupole moment Q (Stone, IAEA, INDC(NDS)-0833, 2021). A site's number counts its element's sites in the structure's order.", "Our tests had no ²H, and no ¹⁴N in a molecule. Where water or a CH₃, NH₃ or NH₄ group turns, a measured coupling is an average, and can be far smaller.", "The remaining notes are on the crystal's structure and ground state.", "In a crystal of molecules, the gap in r²SCAN+rVV10 was typically 35 to 45% narrower than by G₀W₀ in our tests."], "caution": "Some of these results are doubtful; see the notes after them.", "structure": {"cell": {"a": 5.098, "b": 13.937, "c": 8.78, "beta": 100.55}, "sites": [["Mg", "2a", 0, 0, 0], ["C", "4e", 0.0965, 0.1641, 0.5753], ["C", "4e", 0.2532, 0.203, 0.9624], ["C", "4e", 0.4332, 0.2385, 0.4015], ["C", "4e", 0.4383, 0.1402, 0.4276], ["O", "4e", 0.0962, 0.5875, 0.3322], ["O", "4e", 0.2394, 0.1124, 0.9413], ["O", "4e", 0.3232, 0.5495, 0.6602], ["O", "4e", 0.4144, 0.5789, 0.1238], ["N", "4e", 0.0816, 0.244, 0.0493], ["N", "4e", 0.2649, 0.1059, 0.5193], ["H", "4e", -0.0299, 0.1311, 0.6478], ["H", "4e", 0.0568, 0.6541, 0.3631], ["H", "4e", 0.2213, 0.5909, 0.2599], ["H", "4e", 0.2838, 0.0344, 0.5487], ["H", "4e", 0.3927, 0.5005, 0.7365], ["H", "4e", 0.4813, 0.5719, 0.6195], ["H", "4e", 0.4324, 0.7307, 0.6673]], "relaxed_in": "r²SCAN+rVV10", "starting_structure": "a measured one from the Crystallography Open Database"}, "values": {"sites": {"Mg": {"Vzz_1e21_V_per_m2": 0.85, "asymmetry": 0.19, "isotope": "25Mg", "quadrupole_coupling_size_MHz": 4.07, "highest_NQR_line_MHz": 1.21}, "C1": {"Vzz_1e21_V_per_m2": 3.17, "asymmetry": 0.98}, "C2": {"Vzz_1e21_V_per_m2": 2.97, "asymmetry": 0.75}, "C3": {"Vzz_1e21_V_per_m2": 0.43, "asymmetry": 0.44}, "C4": {"Vzz_1e21_V_per_m2": -2.98, "asymmetry": 0.66}, "O1": {"Vzz_1e21_V_per_m2": -12.7, "asymmetry": 0.74, "isotope": "17O", "quadrupole_coupling_size_MHz": 7.86, "highest_NQR_line_MHz": 2.17}, "O2": {"Vzz_1e21_V_per_m2": 12.1, "asymmetry": 0.88, "isotope": "17O", "quadrupole_coupling_size_MHz": 7.47, "highest_NQR_line_MHz": 2.01}, "O3": {"Vzz_1e21_V_per_m2": -12.9, "asymmetry": 0.8, "isotope": "17O", "quadrupole_coupling_size_MHz": 7.98, "highest_NQR_line_MHz": 2.18}, "O4": {"Vzz_1e21_V_per_m2": 12.6, "asymmetry": 0.87, "isotope": "17O", "quadrupole_coupling_size_MHz": 7.82, "highest_NQR_line_MHz": 2.11}, "N1": {"Vzz_1e21_V_per_m2": -6.91, "asymmetry": 0.28, "Vzz_axis": "at 58° to its shortest bond (to C)", "isotope": "14N", "quadrupole_coupling_size_MHz": 3.42, "highest_NQR_line_MHz": 2.8}, "N2": {"Vzz_1e21_V_per_m2": -4.46, "asymmetry": 0.42, "Vzz_axis": "at 88° to the line to its nearest atom, an H", "isotope": "14N", "quadrupole_coupling_size_MHz": 2.2, "highest_NQR_line_MHz": 1.88}, "H1": {"Vzz_1e21_V_per_m2": 2.67, "asymmetry": 0.09, "isotope": "2H", "quadrupole_coupling_size_MHz": 0.184, "highest_NQR_line_MHz": 0.142}, "H2": {"Vzz_1e21_V_per_m2": 2.74, "asymmetry": 0.19, "isotope": "2H", "quadrupole_coupling_size_MHz": 0.189, "highest_NQR_line_MHz": 0.151}, "H3": {"Vzz_1e21_V_per_m2": 3.32, "asymmetry": 0.14, "isotope": "2H", "quadrupole_coupling_size_MHz": 0.23, "highest_NQR_line_MHz": 0.18}, "H4": {"Vzz_1e21_V_per_m2": 2.77, "asymmetry": 0.17, "isotope": "2H", "quadrupole_coupling_size_MHz": 0.192, "highest_NQR_line_MHz": 0.152}, "H5": {"Vzz_1e21_V_per_m2": 3.59, "asymmetry": 0.12, "isotope": "2H", "quadrupole_coupling_size_MHz": 0.248, "highest_NQR_line_MHz": 0.194}, "H6": {"Vzz_1e21_V_per_m2": 2.99, "asymmetry": 0.14, "isotope": "2H", "quadrupole_coupling_size_MHz": 0.207, "highest_NQR_line_MHz": 0.162}, "H7": {"Vzz_1e21_V_per_m2": 2.91, "asymmetry": 0.1, "isotope": "2H", "quadrupole_coupling_size_MHz": 0.201, "highest_NQR_line_MHz": 0.156}}}, "ground_state": {"method": "r²SCAN+rVV10", "program": "dft", "energy_above_hull_meV_per_atom": 115, "magnetic_order": "none"}, "notes_on_the_results": {"notes": ["By Löwdin's projections, N1's p orbital along the axis of Vzz holds 1.55 electrons, and the two across it 1.21 each on average; N2's p orbital along the axis of Vzz holds 1.50 electrons, and the two across it 1.26 each on average. These counts move charge from anions to cations, so they compare only between sites with like neighbours, and to about 0.03 electron. In our tests such counts followed large changes of a gradient, but not always those of about 10%.", "Where the asymmetry is near 1, Vzz's sign and axis say little.", "The remaining notes are on the crystal's structure and ground state.", "Its volume ends 6% smaller than in the measured structure from which it began. The calculation leaves out thermal and zero-point expansion."]}, "run_times": {"this_property": ["r²SCAN+rVV10 single point with electric field gradients (70 atoms, 72 k-points): 28 s on 16 vCPUs (Intel Xeon).", "r²SCAN+rVV10 single point (70 atoms, 72 k-points): 45 s on 16 vCPUs (Intel Xeon).", "Together these used 19 vCPU-minutes."]}}